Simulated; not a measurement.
{"property": "migration barrier of a dopant or an impurity", "host": "Ga2O3", "host_structure": "β-phase", "guest": "Cl", "defect": "interstitial Cl", "charge": -1, "unpaired_electrons": 0, "choice_of_charge": "A rough first look in r²SCAN tried the charges +1 and −1. This one was taken as the lowest of those over part of the gap. It needn't be the stable one at a given Fermi level.", "definition": "The highest point of the lowest path that was found on which the guest can travel without end in at least one direction, counted from the defect's lowest form (a form is a relaxed local minimum), at a fixed charge and spin. As for diffusion in equilibrium, the path needn't pass through that form, though a guest that starts there has to get out of it first. The guest may take a host atom's site while that atom stays beside it (within 3.3 Å for the lowest form, unless the path has a lower one, and about 4.5 Å on the way, or 0.3 Å more in the larger cell). It leaves out the energy to form the defect, and any trapping at others.", "method": "Plane-wave PAW DFT in our DFT code, on the host's r²SCAN lattice, with the supercell fixed and all atoms free. Forms were relaxed from many starts and joined by climbing-image elastic bands, in r²SCAN at 420 eV, in 90 sites with one mean-value k-point. The search then went on from its low forms and hops in 240 sites with one mean-value k-point. In all it took 138 relaxations and 98 bands in r²SCAN. r²SCAN's barrier is from single points on the deciding structures, at 520 eV with 2×2×2 k-points. HSE06's adds to each of those the change from r²SCAN to HSE06 in the 90-site cell, where both relaxed the forms and the bands. HSE06 had no search of its own. The barrier has no spin polarisation. Single points at 420 eV, with the searches' k-points, then tested the lowest form and the highest saddle against r²SCAN's triplet and, if that lay under 2.5 eV above, against a start with opposite spins. Warnings about magnetism can come from those. A charged cell has a uniform background, and no correction, which would nearly cancel in a barrier. There is no zero-point, thermal, spin–orbit or added dispersion term.", "known_errors": "Against measured barriers of interstitials, r²SCAN missed 13 in covalent semiconductors, mostly silicon, by 0.11 eV on average (at worst 0.75 too low); 5 of H, Li and He in TiO₂, SnO₂ and In₂O₃ by 0.42 eV on average (at worst 1.15 too low); and 10 loosely measured ones, most in nitrides, by 0.43 eV on average (at worst 1.15 too low). HSE06 did about as well. None was of a halogen or in HfO₂, ZrO₂ or Al₂O₃, and a measured barrier can include trapping or be along a harder direction. The search can miss a lower form or path. A second one, with other random starts and twice the effort, moved 3 of 97 barriers by over 0.1 eV. VASP, on the same structures, came within 0.02 eV of 18 r²SCAN barriers of closed-shell defects in hosts with a gap, on average, and 0.11 at worst.", "migration_barrier_eV": {"r2SCAN": 0.21, "HSE06": 0.24}, "r2SCAN_barrier_is_for_travel": "along [0 1 0]", "directions": {"about": "These are r²SCAN's as relaxed, and those by extent count from form A. Directions and planes are in the conventional cell, and stand for their equivalents, which together may span more dimensions than one path does. All but the lowest had a lighter search, and so are upper bounds.", "r2SCAN_barriers_by_extent_of_travel_eV": {"along [0 1 0]": 0.21, "within the (2 0 -1) plane": 2.34, "in all three dimensions": 2.44}}, "path": {"about": "Structures and energies here are r²SCAN's as relaxed, before the final single points, and energies count from form A. A letter stands for all of a form's copies by symmetry, and a hop may be taken either way. Up to five of the lowest forms are listed, with those on the path. Other atoms than those named may lie well off their sites.", "forms": {"A": {"r2SCAN_energy_eV": 0.0, "is": "Cl between the sites, with a displaced O atom 2.4 Å from it. Nearest to the guest are 5 O at 2.35 to 2.67 Å, 3 Ga at 2.36 to 2.44 Å, 3 Ga at 2.70 to 2.79 Å and at least 1 O at 2.89 Å."}, "B": {"r2SCAN_energy_eV": 0.07, "is": "Cl between the sites, with a displaced O atom 2.4 Å from it. Nearest to the guest are 3 Ga at 2.37 to 2.40 Å, 6 O at 2.40 to 2.89 Å and 2 Ga at 2.76 to 2.85 Å."}, "C": {"r2SCAN_energy_eV": 0.11, "is": "Cl 0.4 Å from a site of O, with a displaced O atom 3.2 Å from it. Nearest to the guest are 3 Ga at 2.29 to 2.46 Å and 1 O at 2.83 Å."}, "D": {"r2SCAN_energy_eV": 0.28, "is": "Cl 0.4 Å from a site of O, with a displaced O atom 2.8 Å from it. Nearest to the guest are 3 Ga at 2.28 to 2.46 Å and 1 O at 2.81 Å."}, "E": {"r2SCAN_energy_eV": 0.37, "is": "Cl between the sites, with a displaced O atom 2.5 Å from it. Nearest to the guest are 3 Ga at 2.26 to 2.50 Å and 4 O at 2.45 to 2.73 Å."}}, "hops": [{"hop": 1, "between": ["A", "A"], "largest_moves": "Cl by 1.7 Å", "r2SCAN_energies_along_it_eV": [0.0, 0.1, 0.21, 0.16, 0.04, 0.0], "is_the_highest": true}], "a_sequence_of_hops_that_repeats": [1], "at_the_highest_saddle": "Nearest to the guest are 2 Ga at 2.30 Å, 2 O at 2.45 Å, 2 Ga at 2.62 Å and 4 O at 2.69 to 2.75 Å."}, "r2SCAN_as_relaxed_by_sites_in_the_supercell_eV": {"90": 0.19, "240": 0.21, "90, for the larger cell's form and saddle": 0.19}, "structures": {"about": "The cells are the host's r²SCAN ones. The atoms are those within 4.5 Å of the guest, in Å from it, as r²SCAN relaxed them. The saddle needn't lie beside the lowest form.", "space_group": "C2/m (12)", "conventional_cell_ang": [[12.255, 0.0, 0.0], [0.0, 3.039, 0.0], [-1.386, 0.0, 5.64]], "supercell_ang": [[13.641, 0.0, -5.64], [-2.772, 9.117, 11.281], [-2.772, -9.117, 11.281]], "lowest_form": ["Cl 0.00 0.00 0.00", "O -2.34 0.00 0.24", "Ga -1.74 0.00 -1.59", "Ga 1.75 1.52 0.75", "Ga 1.74 -1.53 0.75", "O 1.61 1.62 -1.11", "O 1.61 -1.63 -1.11", "O 0.40 1.58 2.11", "O 0.40 -1.59 2.11", "Ga -1.71 1.54 1.40", "Ga -1.71 -1.55 1.40", "Ga 1.69 0.00 -2.22", "O -0.28 0.00 -2.88", "O 2.75 0.00 1.08", "O -1.21 2.99 0.21", "O -1.21 -3.00 0.21", "O -1.69 0.00 2.76", "Ga 0.22 0.00 3.44", "O -2.63 1.56 -1.95", "O -2.63 -1.57 -1.95", "Ga -1.61 3.04 -1.59", "Ga -1.61 -3.05 -1.59", "O 3.60 0.00 -1.95", "Ga 1.69 3.09 -2.24", "Ga 1.69 -3.10 -2.24", "O -0.26 3.03 -2.87", "O -0.26 -3.04 -2.87", "O -3.63 1.69 1.30", "O -3.63 -1.70 1.30", "O 2.72 3.06 1.06", "O 2.72 -3.07 1.06", "Ga -4.25 0.00 0.73", "O 1.79 1.51 -3.65", "O 1.79 -1.52 -3.65", "O 2.13 0.00 3.81", "O -1.70 3.05 2.78", "O -1.70 -3.06 2.78"], "highest_saddle": ["Cl 0.00 0.00 0.00", "Ga -1.80 -0.79 -1.20", "Ga 1.80 0.79 1.20", "O 2.19 0.86 -0.69", "O -2.19 -0.86 0.69", "Ga -1.70 0.79 1.83", "Ga 1.70 -0.79 -1.83", "O -0.37 -0.82 -2.54", "O 0.37 0.82 2.54", "O 1.32 -2.32 -0.67", "O -1.32 2.32 0.67", "Ga -1.65 2.27 -1.14", "Ga 1.65 -2.27 1.14", "O -2.68 0.80 -1.50", "O 2.68 -0.80 1.51", "O 0.25 -2.24 2.40", "O -0.25 2.24 -2.40", "Ga -1.72 -2.34 1.82", "Ga 1.72 2.34 -1.82", "O -1.75 -0.72 3.22", "O 1.75 0.72 -3.22", "O -2.68 -2.35 -1.55", "O 2.68 2.35 1.55", "Ga -0.15 0.72 -3.85", "Ga 0.15 -0.72 3.85", "O -1.26 -3.80 0.61", "O 1.26 3.80 -0.61", "O -3.61 0.89 1.64", "O 3.61 -0.89 -1.63", "O 1.74 -2.30 -3.22", "O -1.74 2.30 3.22", "Ga -1.66 -3.83 -1.18", "Ga 1.66 3.83 1.18", "Ga -4.25 -0.79 1.16", "Ga 4.25 0.79 -1.16", "Ga -0.17 -2.27 -3.88", "Ga 0.17 2.27 3.88"]}, "warnings_in_any_run_including_those_set_aside": {"cutoff_below_recommended": "The cutoff of 420 eV is below the recommended 500 eV.", "neb_end_point": "The last end point is at least 0.061 eV higher than another geometry on the same side of the energy maximum, so the barrier from this end point is underestimated."}, "run_times": ["a first look at one charge, with several r²SCAN relaxations side by side, in our DFT code (91 atoms): 270 s on 16 vCPUs (AMD EPYC).", "a stretch of the search, which is many r²SCAN relaxations and elastic bands, in our DFT code, 4 runs (91 to 241 atoms): 1,331 to 6,312 s each on 16 vCPUs (AMD EPYC).", "r²SCAN single point, in our DFT code, 2 runs (91 atoms): 14 to 15 s each on 16 vCPUs (AMD EPYC).", "r²SCAN single point, at the higher cutoff and on the finer mesh, in our DFT code, 4 runs (241 atoms): 245 to 291 s each on 16 vCPUs (AMD EPYC).", "relaxations in r²SCAN and then in HSE06, in our DFT code, 3 runs (91 atoms): 74 to 112 s each on 16 vCPUs (AMD EPYC).", "elastic bands in r²SCAN and then in HSE06, with their ends' relaxations, in our DFT code (91 atoms): 408 s on 16 vCPUs (AMD EPYC).", "HSE06 single point, in our DFT code (91 atoms): 56 s on 16 vCPUs (AMD EPYC).", "r²SCAN single points that test a closed shell against spin-polarised states, in our DFT code, 3 runs (91 to 241 atoms): 49 to 256 s each on 16 vCPUs (AMD EPYC)."]}